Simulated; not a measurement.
{"formula": "AgFeO3", "space_group": "R-3", "property": "magnetic ordering temperature, exchange couplings and magnons", "method": {"name": "r²SCAN linear response, with a classical Monte Carlo", "program": "The DFT code and UppASD 6.0.2"}, "notes": ["The spins are turned slightly, with all the electrons free to relax, and the energy is mapped on E = −Σ J e·e over pairs of unit vectors, so a positive J favours parallel spins.", "The response leaves out the U with which the crystal was relaxed.", "The Curie–Weiss temperature is much rougher than an ordering temperature, and can have the wrong sign where couplings compete.", "A coupling's neighbours are the number of such pairs that an atom of its first site has, on average.", "The remaining notes are on the crystal's structure and ground state.", "r²SCAN+U can choose the wrong magnetic order, or give one to a crystal that really has none."], "caution": "Some of these results are doubtful; see the notes after them.", "structure": {"cell": {"a": 5.177, "c": 14.594}, "sites": [["Ag", "6c", 0, 0, 0.1477], ["Fe", "6c", 0, 0, 0.3473], ["O", "18f", 0.0161, 0.3772, 0.9245]], "relaxed_in": "r²SCAN+U (U = 2.5 eV on Fe)", "starting_structure": "a calculated one from the Open Quantum Materials Database"}, "values": {"curie_temperature_K": 578, "mean_field_temperature_K": 671, "curie_weiss_temperature_K": 671, "model_keeps_the_order": true, "magnon_bandwidth_meV": 172, "spin_wave_stiffness_meV_Å2": 635, "exchange_stiffness_pJ_per_m": 14, "mean_spins_with_what_they_induce_μB": {"Fe": 3.0}, "chief_couplings": [{"pair": "Fe–Fe", "distance_Å": 3.02, "neighbours": 3, "J_meV": -7.5}, {"pair": "Fe–Fe", "distance_Å": 4.46, "neighbours": 1, "J_meV": 22.8}, {"pair": "Fe–Fe", "distance_Å": 5.18, "neighbours": 6, "J_meV": 9.7}, {"pair": "Fe–Fe", "distance_Å": 5.71, "neighbours": 6, "J_meV": 5.1}, {"pair": "Fe–Fe", "distance_Å": 6.83, "neighbours": 6, "J_meV": 8.4}, {"pair": "Fe–Fe", "distance_Å": 7.71, "neighbours": 6, "J_meV": 2.8}]}, "ground_state": {"method": "r²SCAN+U", "program": "dft", "energy_above_hull_meV_per_atom": 131, "magnetic_order": "ferrimagnetic"}, "notes_on_the_results": {"notes": ["An oxide or a halide without a gap is often a false metal, whose couplings can be far from the real crystal's.", "In this calculation it is a metal. The moment on Ag (0.36 μB) counts as induced, and not as a spin. Induced moments are by Hirshfeld's partitioning.", "All of one atom's couplings add up to: Fe +174 meV. The model fades them out between 12 and 24 Å, and each sum is of the faded ones, though the chief couplings are given whole.", "In the model this order is stable against every small turn, so no spiral, canting or other order lies lower.", "The magnons are from linear spin-wave theory without anisotropy. Their stiffness is the geometric mean of three principal values that run from 410 to 790 meV Å². The higher magnons would be broadened by the electrons' spin flips.", "The response is on a k-mesh of 800 points, with a smearing of 0.1 eV.", "A metal's distant couplings converge slowly. In our test on 142 metals of up to 16 atoms, by the force theorem, a k-mesh 1.5 times as fine, with the couplings faded out by 36 Å, changed the mean-field temperature by a median 1%. It changed those stiffnesses and magnon speeds that we would give as values by a median 3%, and one in ten by over 14%, and it reversed the order's stability against small turns in 9 of the metals.", "The remaining notes are on the crystal's structure and ground state.", "The gap depends on the magnetic order: on the k-points of the final runs in r²SCAN+U, an order with opposed spins at +14.1 meV per Ag or Fe atom has a gap of about 0.4 eV, where the given order has none.", "The crystal comes out as a metal with its U, which suits insulators: a U favours moments, and an order of charges or orbitals that would open a gap can be missed."]}, "run_times": {"this_property": ["r²SCAN single point (10 atoms, 162 k-points, spin-polarised, light settings): 14 s on 4 vCPUs (AMD EPYC).", "r²SCAN single point with exchange couplings (10 atoms, 800 k-points, spin-polarised): 13 min on 4 vCPUs (Intel Xeon).", "UppASD, classical Heisenberg Monte Carlo temperature scan with the model's ground state and spin waves (2 spins and 1,046 couplings per cell, supercells of some thousands of spins): 5.3 min on 2 vCPUs (AMD EPYC).", "Together these used 63 vCPU-minutes."]}}